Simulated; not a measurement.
{"series": "β-Hydride elimination from tBu in Ga(tBu)Z2, in the gas", "what_changes": "the ligand Z, which stays", "about": "These values are gathered from the members' own records, and the series may have further members that aren't given here. A pair of members is compared in the methods that have both. The methods disagree on it if two put it in opposite orders, each by more than any stated margin, and it's otherwise too close to tell if one is within that margin. Signs are counted likewise. A percentage is null where the mean size is within the margin. Agreement between methods doesn't show that they're right.", "quantities": [{"quantity": "the reaction's enthalpy at 298 K, in kJ/mol", "methods_and_checks": ["Single points, in Gaussian bases, on PBE0-D3(BJ) structures, with shared vibrational and spin–orbit terms. CCSD(T) is in a triple-zeta basis, with MP2's correction to quadruple zeta. A member may never have been made. The check that follows covers only the members that are marked as within it. On 16 measured enthalpies of reductive elimination (of H2, CH4, SiH4 or a halogen, mostly from groups 13 and 14), ωB97M-V is off by a mean of 11 kJ/mol (3.7%), and passes the marks that were set beforehand."], "members": [{"member": "GaH2(tBu) (Z = H)", "ωB97M-V": 80.4, "PBE0-D3(BJ)": 89.9, "r²SCAN-D4": 82.5, "ωB97M(2)": 83.8, "CCSD(T)": 84.0}, {"member": "GaMe2(tBu) (Z = Me)", "ωB97M-V": 81.8, "PBE0-D3(BJ)": 90.2, "r²SCAN-D4": 82.7, "ωB97M(2)": 85.1, "CCSD(T)": 85.6}, {"member": "Ga(tBu)3 (Z = tBu, tert-butyl)", "ωB97M-V": 74.1, "PBE0-D3(BJ)": 81.4, "r²SCAN-D4": 72.0, "ωB97M(2)": 77.1, "CCSD(T)": 78.0}, {"member": "Ga(tBu)Cl2 (Z = Cl)", "ωB97M-V": 98.9, "PBE0-D3(BJ)": 109.4, "r²SCAN-D4": 102.0, "ωB97M(2)": 103.1, "CCSD(T)": 102.9}], "agreement": {"margin": 4.0, "all methods": {"on_each_member's_sign": {"agree": 4, "disagree": 0}, "on_each_pair's_order": {"agree": 5, "disagree": 0, "too_close_to_tell": 1}}, "PBE0-D3(BJ) against ωB97M-V": {"on_each_member's_sign": {"agree": 4, "disagree": 0}, "on_each_pair's_order": {"agree": 5, "disagree": 0, "too_close_to_tell": 1}, "mean_difference": 8.93, "mean_absolute_difference_as_percent_of_the_mean_size": 10.7, "mean_absolute_difference_in_changes_between_members_as_percent_of_their_mean_size": 14.1}, "r²SCAN-D4 against ωB97M-V": {"on_each_member's_sign": {"agree": 4, "disagree": 0}, "on_each_pair's_order": {"agree": 5, "disagree": 0, "too_close_to_tell": 1}, "mean_difference": 1.0, "mean_absolute_difference_as_percent_of_the_mean_size": 2.4, "mean_absolute_difference_in_changes_between_members_as_percent_of_their_mean_size": 22.2}, "ωB97M(2) against ωB97M-V": {"on_each_member's_sign": {"agree": 4, "disagree": 0}, "on_each_pair's_order": {"agree": 5, "disagree": 0, "too_close_to_tell": 1}, "mean_difference": 3.47, "mean_absolute_difference_as_percent_of_the_mean_size": 4.1, "mean_absolute_difference_in_changes_between_members_as_percent_of_their_mean_size": 4.9}, "CCSD(T) against ωB97M-V": {"on_each_member's_sign": {"agree": 4, "disagree": 0}, "on_each_pair's_order": {"agree": 5, "disagree": 0, "too_close_to_tell": 1}, "mean_difference": 3.82, "mean_absolute_difference_as_percent_of_the_mean_size": 4.6, "mean_absolute_difference_in_changes_between_members_as_percent_of_their_mean_size": 1.7}}}, {"quantity": "the saddle point's enthalpy over the separate reactants at 298 K, in kJ/mol", "methods_and_checks": ["Single points, in Gaussian bases, on PBE0-D3(BJ) structures, with shared vibrational and spin–orbit terms. CCSD(T) is in a triple-zeta basis, with MP2's correction to quadruple zeta. A member may never have been made. The check that follows covers only the members that are marked as within it. A check on 9 measured activation energies (of β-hydride elimination from alkyls of B, Al and Ga, and of the decay of SiH4, Si2H6 and GeH4) missed its marks, as only 5 gave a saddle in PBE0. With ωB97M-V added for such saddles, 9 of the same cases give one, and ωB97M-V is off by a mean of 10 kJ/mol (6.3%), and most on Si2H6, whose saddle lies under its products. Its changes between like molecules are 83% off, and too few are clear for a verdict."], "members": [{"member": "GaH2(tBu) (Z = H)", "note": "It's within the check.", "ωB97M-V": 136.9, "PBE0-D3(BJ)": 128.2, "r²SCAN-D4": 115.4, "ωB97M(2)": 137.7, "CCSD(T)": 135.1}, {"member": "GaMe2(tBu) (Z = Me)", "note": "It's within the check.", "ωB97M-V": 149.9, "PBE0-D3(BJ)": 141.9, "r²SCAN-D4": 130.2, "ωB97M(2)": 150.7, "CCSD(T)": 148.1}, {"member": "Ga(tBu)3 (Z = tBu, tert-butyl)", "note": "It's within the check.", "ωB97M-V": 145.7, "PBE0-D3(BJ)": 138.4, "r²SCAN-D4": 125.5, "ωB97M(2)": 146.2, "CCSD(T)": 143.9}, {"member": "Ga(tBu)Cl2 (Z = Cl)", "note": "It's within the check.", "ωB97M-V": 196.9, "PBE0-D3(BJ)": 191.6, "r²SCAN-D4": 184.5, "ωB97M(2)": 198.9, "CCSD(T)": 196.8}], "agreement": {"margin": 4.0, "all methods": {"on_each_member's_sign": {"agree": 4, "disagree": 0}, "on_each_pair's_order": {"agree": 5, "disagree": 0, "too_close_to_tell": 1}}, "PBE0-D3(BJ) against ωB97M-V": {"on_each_member's_sign": {"agree": 4, "disagree": 0}, "on_each_pair's_order": {"agree": 5, "disagree": 0, "too_close_to_tell": 1}, "mean_difference": -7.33, "mean_absolute_difference_as_percent_of_the_mean_size": 4.7, "mean_absolute_difference_in_changes_between_members_as_percent_of_their_mean_size": 5.9}, "r²SCAN-D4 against ωB97M-V": {"on_each_member's_sign": {"agree": 4, "disagree": 0}, "on_each_pair's_order": {"agree": 6, "disagree": 0}, "mean_difference": -18.5, "mean_absolute_difference_as_percent_of_the_mean_size": 11.7, "mean_absolute_difference_in_changes_between_members_as_percent_of_their_mean_size": 15.1}, "ωB97M(2) against ωB97M-V": {"on_each_member's_sign": {"agree": 4, "disagree": 0}, "on_each_pair's_order": {"agree": 6, "disagree": 0}, "mean_difference": 1.02, "mean_absolute_difference_as_percent_of_the_mean_size": 0.7, "mean_absolute_difference_in_changes_between_members_as_percent_of_their_mean_size": 2.4}, "CCSD(T) against ωB97M-V": {"on_each_member's_sign": {"agree": 4, "disagree": 0}, "on_each_pair's_order": {"agree": 6, "disagree": 0}, "mean_difference": -1.38, "mean_absolute_difference_as_percent_of_the_mean_size": 0.9, "mean_absolute_difference_in_changes_between_members_as_percent_of_their_mean_size": 2.8}}}]}